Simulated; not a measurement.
{"formula": "CaGa2Se4", "space_group": "I422", "property": "point defect", "of": {"defect": "Se on Ga's site"}, "method": {"name": "r²SCAN+rVV10 supercell at one k-point, searched from several starting structures in PBEsol, corrected for its size, and set against HSE06's band edges", "program": "VASP 6.6.1, with our DFT code for the band edges and the permittivity, and pydefect 0.10.1 for the correction", "known_error": "This sort of defect wasn't checked systematically, but donors' levels deeper than 0.1 eV were 0.4 eV from measured ones on average, and anion vacancies' 0.6 eV, and localised holes were up to 0.8 eV too deep; formation energies were 0.5 eV off for Schottky and Frenkel pairs, nearly all in halides, and a like calculation of neutral oxygen vacancies was 0.8 eV off."}, "notes": ["Charges from +3 to −3 were calculated, in a supercell of 56 atoms whose images lie 12.3 Å apart. There, at one mean-value k-point, away from Γ, VASP relaxed 29 defect structures with PBEsol, and then, with r²SCAN+rVV10, the best at each charge that the defect held. A relaxation stops, often at its first step in the second functional, once it is predicted to gain under 4 meV more in the first or 8 meV in the second, and that gain is counted. One that runs out of steps may have up to 50 meV left. The size correction (after Kumagai and Oba) uses a static permittivity of 11.6 to 18.2 by axis.", "The remaining notes are on the crystal's structure and ground state.", "The gap in r²SCAN+rVV10 is typically 20 to 30% too narrow, by our tests."], "caution": "Some of these results are doubtful; see the notes after them.", "structure": {"cell": {"a": 7.487, "c": 6.196}, "sites": [["Ca", "2a", 0, 0, 0], ["Ga", "4c", 0, 0.5, 0], ["Se", "8j", 0.1749, 0.6749, 0.25]], "relaxed_in": "r²SCAN+rVV10", "starting_structure": "a calculated one from the Alexandria database"}, "values": {"host_band_gap_eV": 2.63, "stable_charges": [3, 2, 1, 0, -1, -3], "further_charges_may_be_stable": true, "transition_levels": [{"charges": "+3/+2", "above_valence_band_eV": 0.02, "below_conduction_band_eV": 2.61}, {"charges": "+2/+1", "above_valence_band_eV": 0.03, "below_conduction_band_eV": 2.59}, {"charges": "+1/0", "above_valence_band_eV": null, "below_conduction_band_eV": null}, {"charges": "0/-1", "above_valence_band_eV": 1.45, "below_conduction_band_eV": 1.18, "kind": "hole localised at the defect"}, {"charges": "-1/-3", "above_valence_band_eV": 1.9, "below_conduction_band_eV": 0.73}], "formation_energy_with_fermi_level_at_valence_band_top_eV": {"+3": 0.73, "+2": 0.75, "+1": 0.79, "0": 1.74, "-1": 3.18, "-2": 5.1, "-3": 6.98}, "formation_energy_with_fermi_level_in_mid_gap_eV": 1.74, "growth_for_these_energies": {"favours_the_defect": "most", "chemical_potentials_from_elements_at_0_K_eV": {"Se": 0.0, "Ga": -1.74}, "in_equilibrium_with": ["the phases into which the crystal would decompose, in its place", "elemental Se", "solid Ga₂Se₃ from the Materials Project"]}, "opposite_growth": {"chemical_potentials_from_elements_at_0_K_eV": {"Se": -0.77, "Ga": -0.59}, "in_equilibrium_with": ["the phases into which the crystal would decompose, in its place", "solid Ga₂Se₃ from the Materials Project", "solid GaSe from the Materials Project"], "adds_to_formation_energy_eV": 1.92}, "unpaired_electrons": {"+3": 0, "+2": 1, "+1": 0, "0": 1, "-1": 0, "-3": 0}, "capture_of_a_carrier": {"charge_before": 0, "captures": "electron", "zero_phonon_line_eV": 1.18, "relaxation_energy_eV": 0.51, "mean_phonon_energy_meV": 19, "huang_rhys_factor": 26.3, "classical_barrier_to_nonradiative_capture_eV": 0.22, "emission_peak_if_radiative_eV": 0.67, "emission_width_at_300_K_eV": 0.39}}, "ground_state": {"method": "r²SCAN+rVV10", "program": "our DFT code", "energy_above_hull_meV_per_atom": 34, "magnetic_order": "none"}, "notes_on_the_results": {"notes": ["Aligned by the mean electrostatic potential, HSE06's valence-band top lies 0.27 eV below r²SCAN+rVV10's, and its conduction-band bottom 0.32 eV above r²SCAN+rVV10's, whose gap is 2.04 eV with the supercell's settings. Unless it is said below, a deep level stays put while those edges move, so its depth changes by that edge's shift.", "The level (+1/0) isn't settled, since if the localised hole comes out too deep, it comes out too near the valence band. The crossing (+1/−1) doesn't depend on that, and lies 1.20 eV above the valence-band top. At the level (0/−1) the hole is localised on a pair of Se that were 3.27 Å apart. Its energy is taken from the orbital that it empties, in the distorted cell with that orbital filled, since r²SCAN would spread it out, and moves with the valence-band top from r²SCAN to HSE06. The level (−1/−3) takes more than one electron at once, but there the charge −2 lies 0.02 eV higher, so near that a negative U isn't shown.", "At a charge of +3, it has 3 Se at 2.39 to 2.55 Å, where Ga had 4 Se at 2.41 Å (of which 1 Se is now 3.01 Å away), and two Se have formed a bond of 2.43 Å. At a charge of +2, with one unpaired electron and 61% of the atoms' spin on four Se, it has 4 Se at 2.47 to 2.65 Å, where Ga had 4 Se at 2.41 Å. At a charge of +1, it has 4 Se at 2.53 to 2.56 Å, where Ga had 4 Se at 2.41 Å. At a charge of −1, it has 3 Se at 2.41 to 2.76 Å, where Ga had 4 Se at 2.41 Å (of which 1 Se is now 3.27 Å away), and lies 0.7 Å off the site. At a charge of −3, it has 2 Se at 2.58 Å, where Ga had 4 Se at 2.41 Å (of which 2 Se are now 3.72 Å away), and lies 1.5 Å off the site, and 2 Ca atoms have moved 0.9 to 1.0 Å towards the defect's site. At a charge of 0 the defect has the localised hole. It is shared by two Se, which close from 3.27 to 3.00 Å and hold 33% of its orbital each.", "These energies put the crystal 25 meV per atom above its competing phases of other formulas, which is within the functional's error, so it is taken as level with them, which narrows the chemical potentials' range or fixes them.", "At a charge of 0 the defect can capture an electron from the conduction-band bottom, which frees 1.18 eV. The atoms then move, by 4.4 amu^½ Å in mass-weighted distance, and give 0.51 eV to phonons, so the emission peaks at 0.67 eV. Of that relaxation, 0.17 eV is the correction for the cell's size, mostly for the ions' polarisation beyond it. The motion and its forces are only those within the cell. By the forces that set off that motion, the phonons' mean energy is 19 meV, and so the Huang–Rhys factor is 26. That makes the band 0.23 eV wide at half its height in the cold, and 0.39 eV at 300 K. The two states' parabolas cross 0.22 eV up, which is the classical barrier to capture without light. Any error in HSE06's gap passes into these energies. Stiff modes rule the phonons' mean energy, so the Huang–Rhys factor is a lower bound. In our tests in GaN, this method's emission peaks were 0.15 to 0.9 eV too low.", "That near the valence-band top, and at so high a charge, (+3/+2) and (+2/+1) may not lie in the gap at all, given the error of the correction for the cell's size.", "These numbers aren't settled, and are only for information. Counted from the valence-band top, the runs put the level (+1/0) at 0.95 eV.", "With the Fermi level less than 0.30 eV below the conduction-band bottom its energy is below zero, so it would form until it had pushed the Fermi level back.", "The level (+3/+2) lies inside r²SCAN's own valence band, and would leave the gap if it moved with that edge to HSE06's. The level (+2/+1) lies inside r²SCAN's own valence band, and would leave the gap if it moved with that edge to HSE06's. The charges +2 and 0 are stable by 0.25 eV at most, which is within this method's error, so they may not all be stable. Only the nearest neighbours are listed, so longer bonds may be left out. HSE06 often makes so wide a gap too narrow, by a few tenths of an eV or, in the widest, by over 2 eV, so levels may lie further from one edge or both than is given, and one just inside the true gap may be missed. The edges' error also passes into the formation energies of charged states, and of those with a shallow or localised carrier.", "The remaining notes are on the crystal's structure and ground state.", "The crystal lies 34 meV per atom above another structure of this formula, a measured one (COD 1537523) in space group Fddd."]}, "run_times": {"this_property": ["Our DFT code, r²SCAN single point, 2 runs (7 atoms): 6 s (45 k-points) and 11 s (6×6×6 k-mesh) on 4 vCPUs (AMD EPYC).", "Our DFT code, r²SCAN single point with band energies, 4 runs (7 atoms): from 4 s (5×5×5 k-mesh, bands at 4 k-points) to 14 s (45 k-points, bands at 61 k-points) on 4 vCPUs (AMD EPYC), summing to 35 s.", "Our DFT code, HSE06 single point with band energies (7 atoms, 45 k-points, bands at 6 k-points): 69 s on 16 vCPUs (Intel Xeon).", "Our DFT code, r²SCAN DFPT Γ-point phonons, permittivity and Born charges with their ground state (7 atoms, 5×5×5 k-mesh, further k-points of its own for the field's response): 53 s on 16 vCPUs (Intel Xeon).", "pydefect, finite-size charge corrections, 39 runs: 2 to 4 s each on 4 vCPUs, summing to 99 s.", "Its runs, timed or not, include those on the perfect crystal, and any on an element, but not those behind its hull of competing phases."]}}